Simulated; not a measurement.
{"material": "amorphous Ge₁₉Se₄₇S₂₂Te₁₂", "nominal_atomic_percent": {"Ge": 19.0, "S": 22.0, "Se": 47.0, "Te": 12.0}, "how_its_cells_were_made": "A learned potential (a NEP) cooled 6 melts of about 100 atoms (starting temperature 1200 K) at 0.7 K/ps, under 0.3 GPa, and another, PET-MAD, annealed them. VASP, in r²SCAN+rVV10 without spin, then relaxed each glass's atoms and volume at 0 K. The melts were cooled under a load, which was chosen to bring six trial glasses near their measured densities. So fast a quench leaves more disorder than a real glass has, and the composition may really crystallise or unmix.", "cell": "Number 6 of 6. One cell's values scatter about the glass's.", "atoms_in_the_cell": {"Ge": 19, "S": 22, "Se": 47, "Te": 12}, "structure": {"method": "A learned potential's quench, last relaxed in r²SCAN+rVV10 by our DFT code.", "cubic_cell_side_angstrom": 14.492, "positions_angstrom": {"Ge": [[6.06, 3.39, 12.35], [10.22, 8.81, 2.2], [12.5, 6.44, 9.7], [8.16, 11.7, 2.36], [9.35, 6.09, 0.27], [14.41, 3.51, 13.72], [13.95, 3.39, 10.29], [7.35, 11.8, 5.78], [13.82, 1.0, 3.95], [10.6, 8.29, 7.12], [12.66, 8.97, 5.07], [1.3, 5.55, 8.34], [7.01, 6.85, 12.4], [4.14, 6.52, 8.01], [1.64, 12.98, 4.69], [3.08, 12.79, 1.24], [1.14, 7.68, 3.47], [12.46, 9.67, 11.43], [2.75, 1.47, 14.29]], "S": [[11.49, 7.1, 5.42], [11.93, 10.08, 6.9], [1.58, 14.16, 0.3], [1.67, 3.24, 0.57], [12.71, 13.55, 4.17], [0.85, 5.44, 3.56], [2.85, 6.2, 9.83], [8.67, 7.69, 3.36], [3.82, 3.44, 11.96], [11.12, 7.4, 0.78], [10.5, 10.35, 10.5], [11.94, 4.3, 9.99], [3.09, 1.54, 12.06], [14.03, 6.92, 8.15], [0.63, 4.48, 11.83], [5.83, 10.43, 4.82], [10.31, 0.81, 6.63], [10.52, 7.28, 9.1], [9.2, 6.59, 12.58], [0.39, 8.84, 5.24], [13.2, 1.57, 1.85], [0.71, 3.39, 8.47]], "Se": [[9.73, 3.83, 0.54], [3.97, 8.4, 1.43], [6.05, 2.74, 4.67], [14.14, 10.85, 10.21], [12.9, 1.74, 13.1], [2.98, 12.39, 6.56], [8.32, 13.82, 1.24], [13.71, 1.14, 10.98], [9.5, 13.11, 12.68], [4.51, 8.87, 7.59], [6.57, 7.12, 10.14], [14.03, 12.1, 13.56], [7.5, 3.67, 10.5], [6.62, 14.0, 6.21], [6.41, 9.01, 13.23], [14.0, 12.55, 5.65], [2.22, 7.3, 0.36], [3.63, 11.08, 14.18], [12.35, 1.35, 7.19], [6.25, 5.48, 7.46], [13.35, 5.37, 0.2], [2.6, 5.66, 6.37], [7.42, 14.13, 8.43], [4.7, 1.74, 1.09], [11.06, 1.21, 2.08], [6.55, 12.31, 12.11], [8.26, 8.66, 6.93], [7.52, 7.01, 1.58], [3.87, 1.33, 8.25], [12.95, 7.4, 11.82], [5.82, 11.21, 2.75], [5.01, 14.02, 2.04], [10.75, 12.53, 10.81], [9.29, 11.72, 4.41], [3.53, 7.79, 3.69], [13.08, 2.72, 5.42], [8.1, 10.86, 7.82], [5.83, 5.33, 13.76], [12.52, 10.31, 13.74], [6.95, 1.41, 13.28], [2.01, 11.48, 2.89], [8.93, 2.33, 7.49], [12.12, 10.01, 3.02], [9.13, 10.32, 0.74], [1.05, 11.03, 12.12], [1.69, 0.77, 4.06], [0.46, 8.52, 1.36]], "Te": [[9.92, 3.91, 3.55], [4.02, 10.23, 9.69], [8.72, 1.51, 11.34], [13.14, 5.14, 2.72], [7.48, 3.13, 2.54], [9.72, 4.44, 6.32], [4.03, 12.55, 12.07], [5.39, 0.24, 9.95], [6.62, 9.87, 10.84], [2.02, 14.1, 8.16], [5.77, 5.25, 5.0], [10.78, 13.4, 0.66]]}}, "density": {"method": "The volume that VASP's r²SCAN+rVV10 gave after the learned potential's quench.", "known_error": "It was about 4% under the measured density in 32 chalcogenide glasses and films.", "g_per_cm3": 4.0}, "thermal_conductivity": {"method": "Calculated by the harmonic theory of Allen and Feldman, in r²SCAN+rVV10 without spin, by our plane-wave PAW DFT code. That relaxed the cell's atoms again at its volume, to 0.003 eV/Å, and found its force constants by perturbation theory, at 300 eV and Γ. They were interpolated to 4×4×4 wavevectors. The long-ranged forces of the Born charges are left out in this cell, where the filled and empty levels at that k-point, which may be a defect's, lie within 0.5 eV, and the levels there are smeared by 0.05 eV. A mode's diffusivity sums its couplings to the others by the heat flux, and we gave that sum's delta function a Gaussian's standard deviation of 0.43 meV, which is four spacings of the lower half of the modes. The modes have Bose–Einstein statistics, and the structure is frozen at every temperature. Anharmonicity, the long free paths of sound waves, any electrons' heat and a film's interfaces are left out.", "known_error": "It usually reads low, and it failed its check on changes. For about 35 chalcogenide glasses and films at room temperature, it gave a median of about 0.75 of the measured value, and 0.6 to 1.15 for eight in ten. Most bulk selenides read about 0.7, as did Ge₂Sb₂Te₅, the best-measured film, while one laboratory's films and two Te-rich glasses mostly read high. It followed the changes among bulk Ge–Ga–Se glasses, but among like tellurides it did worse than assuming none. Other temperatures are unchecked, and many such glasses soften or crystallise below 600 K.", "at_300_k_w_per_m_k": 0.123, "along_x_y_and_z_at_300_k_w_per_m_k": [0.125, 0.124, 0.12], "by_temperature_w_per_m_k": {"100 K": 0.113, "150 K": 0.119, "200 K": 0.121, "250 K": 0.122, "300 K": 0.123, "400 K": 0.124, "500 K": 0.124, "600 K": 0.124}}, "run_times": ["r²SCAN+rVV10 relaxation, perturbation theory and Allen–Feldman sums in our DFT code (100 atoms): 828 s on 16 vCPUs (AMD EPYC)."]}